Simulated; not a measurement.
{"series": "Reduction of Sb(V) with 2 × chloride, at a net charge of q, to Sb(III), with a proton for each electron", "what_changes": "the net charge q, by protons", "about": "These values are gathered from the members' own records, and the series may have further members that aren't given here. A pair of members is compared in the methods that have both. The methods disagree on it if two put it in opposite orders, each by more than any stated margin, and it's otherwise too close to tell if one is within that margin. Signs are counted likewise. A percentage is null where the mean size is within the margin. Agreement between methods doesn't show that they're right.", "quantities": [{"quantity": "standard potential against the hydrogen electrode, in V, with no outer waters", "methods_and_checks": ["Single points in def2-TZVPD and SMD water, with any CCSD(T) in a local approximation (DLPNO) and near its basis limit, on B3LYP-D4's structures and vibrations of the lowest forms that a learned potential proposed, at 25 °C. Each species' form was chosen by ωB97M-V, allowing for outer waters, and so needn't be its lowest without them, or in another method. Against 76 potentials that were measured, or follow from measured constants, ωB97M-V's values with no outer waters were 0.47 V off on average (83% of their mean size), with a mean error of +0.43. The other methods' average misses were: PBE0-D3(BJ) 0.36, r²SCAN-D4 0.27, LC-ωPBE-D3(BJ) 0.44, CCSD(T) 0.29 (on 12). Between like-charged cases that differ only in the ion or the ligand, the 104 changes were off by 29% of their measured mean size, and 99% of the 83 of 0.2 V or more had the right sign. Within one oxidation state, the 46 changes were off by 18% of their measured mean size, and 100% of the 35 of 0.2 V or more had the right sign. The check of ωB97M-V, whose marks were 0.3 V, 50% and 85%, was missed."], "members": [{"member": "q = −1", "note": "[SbCl₂(OH)₄]⁻ + 2 H⁺ + 2 e⁻ ⇌ [SbCl₂(OH)₂]⁻ + 2 H₂O.", "ωB97M-V": 0.76, "PBE0-D3(BJ)": 0.78, "r²SCAN-D4": 0.64, "LC-ωPBE-D3(BJ)": 0.67, "CCSD(T)": 0.73}, {"member": "q = −2", "note": "[SbOCl₂(OH)₃]²⁻ + 2 H⁺ + 2 e⁻ ⇌ [SbCl₂(OH)₃]²⁻ + H₂O.", "ωB97M-V": 0.96, "PBE0-D3(BJ)": 0.95, "r²SCAN-D4": 0.81, "LC-ωPBE-D3(BJ)": 0.88, "CCSD(T)": 0.9}], "agreement": {"margin": 0.05, "all methods": {"on_each_member's_sign": {"agree": 2, "disagree": 0}, "on_each_pair's_order": {"agree": 1, "disagree": 0}}, "PBE0-D3(BJ) against ωB97M-V": {"on_each_member's_sign": {"agree": 2, "disagree": 0}, "on_each_pair's_order": {"agree": 1, "disagree": 0}, "mean_difference": 0.005, "mean_absolute_difference_as_percent_of_the_mean_size": 1.7, "mean_absolute_difference_in_changes_between_members_as_percent_of_their_mean_size": 15.0}, "r²SCAN-D4 against ωB97M-V": {"on_each_member's_sign": {"agree": 2, "disagree": 0}, "on_each_pair's_order": {"agree": 1, "disagree": 0}, "mean_difference": -0.135, "mean_absolute_difference_as_percent_of_the_mean_size": 15.7, "mean_absolute_difference_in_changes_between_members_as_percent_of_their_mean_size": 15.0}, "LC-ωPBE-D3(BJ) against ωB97M-V": {"on_each_member's_sign": {"agree": 2, "disagree": 0}, "on_each_pair's_order": {"agree": 1, "disagree": 0}, "mean_difference": -0.085, "mean_absolute_difference_as_percent_of_the_mean_size": 9.9, "mean_absolute_difference_in_changes_between_members_as_percent_of_their_mean_size": 5.0}, "CCSD(T) against ωB97M-V": {"on_each_member's_sign": {"agree": 2, "disagree": 0}, "on_each_pair's_order": {"agree": 1, "disagree": 0}, "mean_difference": -0.045, "mean_absolute_difference_as_percent_of_the_mean_size": 5.2, "mean_absolute_difference_in_changes_between_members_as_percent_of_their_mean_size": 15.0}}}]}